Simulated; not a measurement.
{"material": "amorphous Si₃₃S₆₇", "family": "infrared chalcogenide glasses", "design": {"base": "S", "second": "Si", "second_percent": 33, "third": null, "third_percent": 0, "fourth": null, "fourth_percent": 0}, "nominal_atomic_percent": {"S": 67.0, "Si": 33.0}, "method": "A learned potential (a NEP) cooled 6 melts of about 100 atoms (starting temperature 1200 K) at 0.7 K/ps, under 0.3 GPa, and another, PET-MAD, annealed them. r²SCAN+rVV10 then relaxed each glass's atoms and volume at 0 K. The melts were cooled under a load, which was chosen to bring six trial glasses near their measured densities. So fast a quench leaves more disorder than a real glass has, and the composition may really crystallise or unmix. VASP then calculated the cells in r²SCAN+rVV10 at one k-point, without spin. A learned potential proposes how the ions follow a strain or a field, and directions in which it slides are pinned. That can leave one cell's modulus a fifth too high. The moduli are Voigt's averages, an upper bound. Neighbours are counted within 0.4 Å of the sum of their covalent radii but not across four-membered rings, and their means are over the atoms. The mean bond length averages each kind of bond's median. The formation energy is from the elements' crystals and molecules, with no correction. The electrons' responses are plain r²SCAN's. The spectrum is of independent electrons on a finer mesh, with the empty bands raised by HSE06's shift. Tauc's line is fitted where α is 100,000 to 400,000 per cm. The index is at 1550 nm, from that spectrum alone. The index leaves out the defects' absorption, below the Tauc gap or under 0.25 eV in r²SCAN. A nearly gapless cell's index can be a fifth from the others'.", "check_against_measurements": {"summary": "Against measurements on chalcogenide films and glasses, this method's mean error, and its root-mean-square error in a change, were: density 3% low and 4% (32 cases, and 1 with no value); Young's modulus 14% low and 20% (32 cases); index 7% high and 11% (18 cases); dielectric constant κ 4% high and 24% (8 cases, and 2 with no value); Tauc gap 22% low and 29% (27 cases). Over amorphous materials of all sorts, they were 1% high and 2% for 50 bond lengths, and 1% high and 13% for 53 coordination numbers. Between like materials the Tauc gap did no better than predicting no change. There were too few cases to judge dielectric constant κ. No formation energy or thermal conductivity was compared.", "properties": {"density": {"bar": "met", "least_change_taken_as_resolved": "10%"}, "Young's modulus": {"bar": "missed, with an error in a change of 20%, against a bar of 13% and 44% for predicting no change", "least_change_taken_as_resolved": "22%"}, "refractive index": {"bar": "missed, with an error in a change of 11%, against a bar of 3.5% and 22% for predicting no change", "least_change_taken_as_resolved": "13%"}, "mean bond length": {"bar": "missed, with an error in a change of 2.7% among films, against a bar of 2% and 22% for predicting no change", "least_change_taken_as_resolved": "4%"}, "mean coordination number": {"bar": "missed, with an error in a change of 13% (15% among films), against a bar of 10% and 69% for predicting no change", "least_change_taken_as_resolved": "17%"}}, "failed": {"Tauc gap, between like materials": "an error in a change of 29%, against a bar of 9% and 24% for predicting no change"}}, "remarks": ["Tauc's line is fitted to the cells' mean r²SCAN spectrum of independent electrons, raised by that much, where α is 100,000 to 400,000 cm⁻¹."], "density_g_per_cm3": {"mean": 1.765, "standard_error": 0.022, "cells": 6}, "youngs_modulus_gpa": {"mean": 11.112, "standard_error": 0.689, "cells": 5}, "refractive_index": {"mean": 1.84, "standard_error": 0.016, "cells": 4}, "static_dielectric_constant": {"mean": 4.635, "standard_error": 0.091, "cells": 4}, "tauc_gap_ev": {"mean": 3.619, "standard_error": 0.123, "cells": 4}, "mean_coordination": {"mean": 2.66, "standard_error": 0.0, "cells": 6}, "mean_bond_length_angstrom": {"mean": 2.138, "standard_error": 0.002, "cells": 6}, "formation_energy_ev_per_atom": {"mean": -0.6, "standard_error": 0.017, "cells": 6}, "neighbours": {"S": {"S": {"number": 0.1, "median_distance_angstrom": 2.083}, "Si": {"number": 1.905, "median_distance_angstrom": 2.136}}, "Si": {"S": {"number": 3.869, "median_distance_angstrom": 2.136}, "Si": {"number": 0.121, "median_distance_angstrom": 2.359}}}, "spectrum": {"note": "Near and below the gap it includes the defect states that so fast a quench leaves.", "photon_energy_ev": [2.6, 3.1, 3.6, 4.1, 4.6, 5.1, 5.6, 6.1, 6.6], "epsilon_2": [0.018, 0.067, 0.164, 0.346, 0.933, 1.858, 2.764, 3.56, 4.409]}, "notes_on_the_results": {"remarks": ["Cell 6 gave no elastic constants. They came out unstable, which this method's noise can cause.", "HSE06's highest filled and lowest empty levels at Γ, which may be a defect's, lie 4.07, 2.14, 1.26, 3.36 eV apart in the cells. It puts the six levels on each side of the gap 0.73 eV further apart, on average, than r²SCAN does.", "The cells' own indices are 1.801, 1.828, 1.864, 1.867, and those cells' mean density is 1.758 g/cm³."]}, "run_times": ["melt and quench on a learned NEP in LAMMPS, and an anneal on PET-MAD-S 1.6, 6 runs (100 atoms): 929 to 1,123 s each on 4 vCPUs (AMD EPYC).", "r²SCAN+rVV10 relaxation in VASP, 6 runs (100 atoms): 242 to 3,933 s each on 16 vCPUs (AMD EPYC, Intel Xeon).", "r²SCAN response to a field in VASP, 4 runs (100 atoms): 1,029 to 2,267 s each on 16 vCPUs (AMD EPYC, Intel Xeon).", "r²SCAN+rVV10 force constants in VASP, 4 runs (100 atoms): 466 to 846 s each on 16 vCPUs (AMD EPYC, Intel Xeon).", "r²SCAN+rVV10 elastic constants in VASP, 5 runs (100 atoms): 807 to 1,679 s each on 16 vCPUs (AMD EPYC).", "HSE06 levels in VASP, 4 runs (100 atoms): 115 to 170 s each on 16 vCPUs (AMD EPYC).", "r²SCAN optical spectrum in VASP, 4 runs (100 atoms): 466 to 582 s each on 16 vCPUs (AMD EPYC, Intel Xeon).", "r²SCAN+rVV10 elastic constants in VASP, with no result: 1,084 s on 16 vCPUs (Intel Xeon)."]}